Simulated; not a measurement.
{"formula": "La2YScO6", "space_group": "P2_1/c", "property": "Seebeck coefficient against doping and temperature", "of": {"carriers": "electrons"}, "method": {"name": "Boltzmann equation at a constant relaxation time, on r²SCAN's bands with spin–orbit coupling", "program": "The DFT code and BoltzTraP2 26.3.1", "known_error": "In our only tests with gaps over 1 eV in r²SCAN, on three oxides and TiCoSb, whose gaps reach 2.2 eV, it fell short of all 14 measured coefficients, typically by a third. Our checks add no k-points between the lines that a note describes, so a value can occasionally be off by several times what they show, above all where many bands cross near an edge, as in a supercell."}, "notes": ["Each mass is that of one parabolic band with as many electrons and the same conductivity or Seebeck coefficient.", "The values without an axis are for grains of all orientations side by side. In so low a symmetry the axes are the conductivity's principal ones, which are found anew at each doping and temperature.", "While one sign of carrier conducts, the coefficient depends on how the relaxation time changes with energy, and not on its length. The second set of values has scattering in proportion to the density of states, which in doped crystals missed measurements by more, nearly always falling short, and sometimes had the wrong sign.", "The highest power factor is sought among the dopings of 10¹⁷ to 10²¹ per cm³ that give the coefficient the carriers' own sign, and leave the Fermi level within 0.5 eV of the gap.", "Doping only moves the Fermi level in the static crystal's bands, which is crude at 10²¹ per cm³. Phonon drag and polarons are left out, and whether the crystal can be so doped or so heated isn't calculated.", "The remaining notes are on the crystal's structure and ground state.", "The gap in r²SCAN is typically 20 to 30% too narrow, by our tests."], "values": {"net_doping_per_cm3": [1e+18, 1e+19, 1e+20, 1e+21], "seebeck_coefficient_microvolt_per_K": {"300 K": [-577, -380, -193, -67], "600 K": [-683, -485, -291, -126], "900 K": [-748, -550, -354, -171]}, "seebeck_coefficient_with_scattering_by_density_of_states_microvolt_per_K": {"300 K": [-520, -323, -138, -3], "600 K": [-610, -412, -217, -44], "900 K": [-672, -473, -276, -90]}, "seebeck_coefficient_by_axis_microvolt_per_K": {"best conducting": {"300 K": [-569, -372, -184, -74], "600 K": [-689, -491, -297, -128], "900 K": [-747, -549, -352, -165]}, "second": {"300 K": [-583, -386, -199, -55], "600 K": [-669, -471, -277, -113], "900 K": [-737, -539, -343, -162]}, "third": {"300 K": [-584, -387, -201, -74], "600 K": [-700, -502, -309, -148], "900 K": [-774, -575, -379, -199]}}, "conductivity_over_relaxation_time_1e18_per_ohm_m_s": {"300 K": [0.014, 0.14, 1.4, 9.9], "600 K": [0.011, 0.11, 1.0, 7.8], "900 K": [0.0071, 0.071, 0.7, 5.7]}, "conductivity_over_relaxation_time_by_axis_1e18_per_ohm_m_s": {"best conducting": {"300 K": [0.019, 0.19, 1.8, 14], "600 K": [0.014, 0.14, 1.3, 11], "900 K": [0.0094, 0.094, 0.92, 7.6]}, "second": {"300 K": [0.018, 0.18, 1.7, 11], "600 K": [0.013, 0.13, 1.2, 8.3], "900 K": [0.008, 0.08, 0.77, 6.1]}, "third": {"300 K": [0.0067, 0.067, 0.65, 5.2], "600 K": [0.0054, 0.054, 0.52, 4.3], "900 K": [0.004, 0.04, 0.39, 3.4]}}, "fermi_level_above_the_conduction_band_bottom_eV": {"300 K": [-0.11, -0.05, 0.02, 0.15], "600 K": [-0.29, -0.17, -0.04, 0.11], "900 K": [-0.5, -0.32, -0.14, 0.06]}, "conductivity_mass_in_electron_masses": {"300 K": [1.9, 2.0, 2.0, 2.9], "600 K": [2.7, 2.7, 2.8, 3.6], "900 K": [3.9, 4.0, 4.0, 4.9]}, "seebeck_mass_in_electron_masses": {"300 K": [1.9, 1.9, 2.0, 2.3], "600 K": [2.2, 2.2, 2.2, 2.4], "900 K": [2.4, 2.4, 2.4, 2.5]}, "highest_power_factor_over_relaxation_time_1e10_W_per_m_K2_s": {"300 K": 5.5, "600 K": 13, "900 K": 17}, "doping_at_that_power_factor_per_cm3": {"300 K": 2e+20, "600 K": 6e+20, "900 K": 9e+20}, "seebeck_coefficient_at_that_power_factor_microvolt_per_K": {"300 K": -143, "600 K": -157, "900 K": -179}, "gap_of_these_bands_eV": 4.72}, "structure": {"cell": {"a": 5.776, "b": 5.957, "c": 10.094, "beta": 124.6}, "sites": [["La", "4e", 0.264, 0.0488, 0.7496], ["Y", "2a", 0, 0, 0], ["Sc", "2d", 0.5, 0, 0.5], ["O", "4e", 0.1428, 0.0466, 0.2583], ["O", "4e", 0.266, 0.6915, 0.06], ["O", "4e", 0.374, 0.2056, 0.0631]], "relaxed_in": "r²SCAN", "starting_structure": "a calculated one from the Alexandria database"}, "ground_state": {"method": "r²SCAN", "program": "dft", "energy_above_hull_meV_per_atom": 21, "magnetic_order": "none"}, "notes_on_the_results": {"notes": ["The bands have a gap of 4.72 eV, against a gap of 4.71 eV without spin–orbit coupling. r²SCAN puts empty f bands too low and filled ones too high, so these results would be unreliable if the narrow f bands of La lay near a band edge, which this calculation doesn't tell.", "Within 0.3 eV of their bottom, the conduction bands have minima at Γ (one valley), at the zone-boundary point k = (0.5, 0.5, −0.5) (one valley, 0.22 eV higher) and at Γ (one valley, 0.29 eV higher). Here k is in the reciprocal axes of the conventional cell. Valleys with a barrier of under 15 meV between them count as one. Where two bands cross, the interpolation can make the crossing look like a valley.", "The sums count the calculated bands' states within 1.2 eV of the band edges, with BoltzTraP2's limit on the Fermi function's argument (fd._FD_XMAX) set to 60. For the second set, our script finds the mean squared velocity at each energy in bins of 0.005 meV, on up to eight randomly shifted k-meshes. Some of the higher conduction bands in that range were left out, which can make the values at 900 K slightly off.", "BoltzTraP2 interpolated the bands from 856 k-points that symmetry leaves distinct, and misses further points near the edges by about 1 meV. The crystal's lattice planes lie up to 8.3 Å apart, so each k-point near a band edge was put on a line of 16 across the zone, at right angles to those planes. As a check, the sums were repeated with lines of half as many, and with a Fourier series that is smoother from one line to the next, each time with other random shifts. That changes the given tables of Seebeck coefficients and conductivities by 2% or less, with a coefficient's size taken as at least 86 μV/K and at most 500."]}, "run_times": {"this_property": ["r²SCAN+SOC single point with band energies, 2 runs (20 atoms, 36 k-points): 14 s (bands at 45 k-points) and 73 s (bands at 105 k-points) on 16 vCPUs.", "r²SCAN+SOC single point with band energies, 4 runs (20 atoms, 36 k-points, bands at 186 k-points): 2.6 to 3.7 min each on 16 vCPUs (Intel Xeon), summing to 12 min.", "BoltzTraP2, band interpolation and Boltzmann transport, 3 runs (20 atoms, 36 bands): from 23 s (432 irreducible k-points) to 49 s (856 irreducible k-points) on 4 vCPUs (AMD EPYC), summing to 1.8 min.", "BoltzTraP2, band interpolation and search for valleys (20 atoms, 36 bands, 118 irreducible k-points): 2 s on 4 vCPUs (AMD EPYC).", "Together these used 3.8 vCPU-hours."]}}